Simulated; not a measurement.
{"formula": "LaMgFe4", "space_group": "F-43m", "property": "magnetic ground state among collinear orders", "method": {"name": "r²SCAN", "program": "dft", "known_error": "On metals of V to Ni other than oxides and halides in our tests, it told rightly whether a magnet has a net moment or is an antiferromagnet in 82 of 96, made strong magnets' net moments 14% too large on average, and gave moments to 13 of 22 that have no magnetic order. Its competing phases and elements may have used any of our builds. Put on one zero, their energies agreed within 0.13 meV per atom in nine of ten, but about one magnetic run in fifty ended in another state."}, "notes": ["The moments are spins alone, and a site's is that within a sphere whose radius is about 0.4 of its atom's shortest bond.", "Moments that are too large can reverse the polarisation's sign, as they do in iron.", "r²SCAN puts the magnetic metals Cr, Fe and Co too low in energy beside many of their compounds, so one that has been made can seem unstable, most of all where that element is among its competing phases.", "In our tests r²SCAN made most magnetic metals' net moments too large, a few by over half. A weak moment can be several times too large, and even a large one may not be real."], "caution": "Some of these results are doubtful; see the notes after them.", "values": {"magnetic_order": "ferromagnetic", "kind_of_order_is_decided_in_this_method": true, "net_moment_μB_per_formula_unit": 9.31, "magnetisation_T": 1.11, "site_moments_μB": {"La": -0.32, "Mg": -0.18, "Fe": 2.68}, "spin_polarisation_at_fermi_level_percent": -46, "list_of_orders": [{"order": "parallel spins", "energy_meV_per_magnetic_atom": 0}, {"order": "spins opposed in none of the Fe–Fe pairs at 2.53 Å and 2/3 at 2.64 Å", "energy_meV_per_magnetic_atom": 65}, {"order": "spins opposed in none of the Fe–Fe pairs at 2.53 Å and half at 2.64 Å", "energy_meV_per_magnetic_atom": 87}, {"order": "spins opposed in half of the Fe–Fe pairs at 2.53 Å and none at 2.64 Å", "energy_meV_per_magnetic_atom": 98}]}, "structure": {"cell": {"a": 7.308}, "sites": [["La", "4a", 0, 0, 0], ["Mg", "4c", 0.25, 0.25, 0.25], ["Fe", "16e", 0.6223, 0.6223, 0.6223]], "relaxed_in": "r²SCAN", "starting_structure": "a calculated one from the Alexandria database"}, "ground_state": {"method": "r²SCAN", "program": "dft", "energy_above_hull_meV_per_atom": 224}, "notes_on_the_results": {"notes": ["By their coarse meshes of k-points, the list's energies can be several meV off.", "The polarisation is averaged over about 0.1 eV, and is negative since it favours the minority spin.", "The opposed moments on La are too small to count in the order's name, and over 0.5 μB they would make it ferrimagnetic.", "This is the lowest state found from nine collinear starts. The list's distances and energies, per Fe, are from rougher runs with fewer k-points, on the structure relaxed from parallel spins. With the two compared states relaxed and with the full k-points, the best other state lies 41 meV per Fe higher. The list leaves out further states, from +126 up."]}}